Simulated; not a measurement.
{"formula": "Zr2Pd2In", "space_group": "P4_2/mnm", "property": "Bader charges", "method": {"name": "r²SCAN, with Bader's analysis of the density", "program": "our DFT code", "known_error": "In our tests on over 100 crystals, our DFT code's and VASP's mean charges of an element differed by 0.01 e in the median, and by about 0.3 e at most, in perchlorates, where our DFT code's match a calculation with all the electrons."}, "notes": ["A Bader charge is not an oxidation state: in a salt it's usually smaller, and in an alloy it also counts how the atoms share the space.", "Our own script averages the atoms' charges, and gives any maximum of the density on a bond between two like atoms of a non-metal or metalloid to those atoms.", "Electrons between the atoms, as in an electride, count as an atom's unless the density has a maximum there."], "caution": "The crystal's structure or ground state is in some doubt; see the notes after the results.", "values": {"mean_charges_e": {"Zr": 1.61, "Pd": -1.46, "In": -0.3}, "mean_basin_volumes_Å3": {"Zr": 14.6, "Pd": 21.9, "In": 23.3}}, "structure": {"cell": {"a": 7.483, "c": 6.877}, "sites": [["Zr", "4f", 0.1546, 0.1546, 0], ["Zr", "4g", 0.3145, 0.6855, 0], ["Pd", "8j", 0.3706, 0.3706, 0.2185], ["In", "4d", 0, 0.5, 0.25]], "relaxed_in": "r²SCAN", "starting_structure": "a calculated one from the Alexandria database"}, "ground_state": {"method": "r²SCAN", "program": "our DFT code", "energy_above_hull_meV_per_atom": 0, "magnetic_order": "none"}, "notes_on_the_results": {"notes": ["The remaining notes are on the crystal's structure and ground state.", "Learned potentials relaxed some other structures of this formula and put them higher, and DFT didn't calculate them, so one may still be lower."]}, "run_times": {"this_property": ["Our DFT code, r²SCAN single point with Bader charges (20 atoms, 250 k-points): 22 s on 16 vCPUs (Intel Xeon)."]}}